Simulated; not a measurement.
{"formula": "SrNb3Se6", "space_group": "P6_3/mcm", "property": "electric field gradients and quadrupole couplings", "method": {"name": "r²SCAN+rVV10", "program": "dft", "known_error": "In our tests on 74 crystals, 83 quadrupole couplings of various elements lay typically 10% from the measured ones, and within 25% four times in five, though small ones can be far off."}, "notes": ["The gradients are for atoms at rest. Vzz is the tensor's principal value of largest size. A coupling is the size of eQVzz/h, for the isotope's tabulated quadrupole moment Q (Stone, IAEA, INDC(NDS)-0833, 2021). A site's number counts its element's sites in the structure's order."], "caution": "Some of these results are doubtful; see the notes after them.", "values": {"sites": {"Sr": {"Vzz_1e21_V_per_m2": -6.27, "asymmetry": 0.0, "isotope": "87Sr", "quadrupole_coupling_size_MHz": 46.2, "highest_NQR_line_MHz": 7.71}, "Nb1": {"Vzz_1e21_V_per_m2": -5.15, "asymmetry": 0.0, "Vzz_axis": "along c", "isotope": "93Nb", "quadrupole_coupling_size_MHz": 39.9, "highest_NQR_line_MHz": 6.64}, "Nb2": {"Vzz_1e21_V_per_m2": -5.1, "asymmetry": 0.0, "Vzz_axis": "along c", "isotope": "93Nb", "quadrupole_coupling_size_MHz": 39.5, "highest_NQR_line_MHz": 6.58}, "Se": {"Vzz_1e21_V_per_m2": -4.68, "asymmetry": 0.26}}}, "structure": {"cell": {"a": 6.051, "c": 15.607}, "sites": [["Sr", "2b", 0, 0, 0], ["Nb", "2a", 0, 0, 0.25], ["Nb", "4c", "1/3", "2/3", 0.25], ["Se", "12k", 0.3383, 0, 0.1441]], "relaxed_in": "r²SCAN+rVV10", "starting_structure": "a guess, made by putting other elements into another crystal's structure, and relaxing or resizing it with learned potentials"}, "ground_state": {"method": "r²SCAN+rVV10", "program": "dft", "energy_above_hull_meV_per_atom": 0, "magnetic_order": "none"}, "notes_on_the_results": {"notes": ["By Löwdin's projections, Nb1's d orbitals hold 4.18 electrons, and dxy + dx²−y² − (dxz + dyz)/2 − dz² is −0.06, with z along the axis of Vzz; Nb2's d orbitals hold 4.20 electrons, and dxy + dx²−y² − (dxz + dyz)/2 − dz² is −0.01, with z along the axis of Vzz. These counts move charge from anions to cations, so they compare only between sites with like neighbours, and to about 0.03 electron. A positive imbalance makes Vzz more positive, but uneven p orbitals, which aren't counted, often outweigh it.", "At Sr and Se, a coarser mesh of k-points may change the gradient by up to a quarter, or by 0.04 × 10²¹ V/m² where it is small."]}, "run_times": {"this_property": ["r²SCAN+rVV10 single point with electric field gradients, 2 runs (20 atoms): 28 s (256 k-points) and 39 s (484 k-points) on 16 vCPUs (Intel Xeon).", "r²SCAN+rVV10 single point (20 atoms, 256 k-points): 49 s on 16 vCPUs (Intel Xeon).", "Together these used 31 vCPU-minutes."]}}